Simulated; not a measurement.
{"formula": "InAl2As3", "space_group": "Cc", "property": "point defect", "of": {"defect": "C on As's site", "site": ["As", "4a", 0.1329, 0.2605, 0.8693]}, "method": {"name": "HSE06 supercell at one k-point, with the atoms held where r²SCAN+rVV10 left them after a search in PBEsol, and corrected for its size", "program": "VASP 6.6.1, with our DFT code for the band gap and the permittivities, and pydefect 0.10.1 for the correction", "known_error": "Only two deep acceptors' levels were checked, which were 0.06 and 0.13 eV deeper than measured."}, "notes": ["Only the nearest neighbours are listed, so longer bonds may be left out.", "A shallow level's depth isn't the hybrid's own, since the model takes its mass and permittivity from the study in r²SCAN.", "The remaining notes are on the crystal's structure and ground state.", "The gap in r²SCAN+rVV10 is typically 20 to 30% too narrow, by our tests."], "caution": "Some of these results are doubtful; see the notes after them.", "structure": {"cell": {"a": 7.094, "b": 12.304, "c": 7.09, "beta": 109.35}, "sites": [["In", "4a", 0, 0.0862, 0], ["Al", "4a", 0.0007, 0.2534, 0.5007], ["Al", "4a", 0.0006, 0.4172, 1], ["As", "4a", 0.1075, 0.4178, 0.3675], ["As", "4a", 0.1329, 0.2605, 0.8693], ["As", "4a", 0.1367, 0.0926, 0.3901]], "relaxed_in": "r²SCAN+rVV10", "starting_structure": "a calculated one from the Alexandria database"}, "values": {"host_band_gap_eV": 2.04, "stable_charges": [0, -1], "transition_levels": [{"charges": "0/-1", "above_valence_band_eV": 0.04, "below_conduction_band_eV": 1.99, "kind": "shallow acceptor"}]}, "ground_state": {"method": "r²SCAN+rVV10", "program": "our DFT code", "energy_above_hull_meV_per_atom": 3, "magnetic_order": "none"}, "notes_on_the_results": {"notes": ["Charges from +1 to −1 were calculated, in a supercell of 48 atoms whose images lie 10.8 Å apart. There, at one mean-value k-point, away from Γ, VASP relaxed ten defect structures with PBEsol, and then, with r²SCAN+rVV10, the best at each charge that the defect held. A relaxation stops, often at its first step in the second functional, once it is predicted to gain under 4 meV more in the first or 8 meV in the second, and that gain is counted. One that runs out of steps may have up to 50 meV left. The size correction (after Kumagai and Oba) uses a static permittivity of 11.4 to 11.6 by axis. Of three sites it is on the one that is lowest at a charge of −1, by 0.00 and 0.15 eV in PBEsol. Its other charges were started only there, and on another site its levels may differ.", "VASP then ran HSE06 on two of the defect's structures and on the perfect cell, with the atoms held. Those are the states that were stable in r²SCAN or might become so, and the hybrid hasn't tested any other charge. The valence-band top is the perfect cell's highest level, moved by r²SCAN's step from its k-point to the true top, and the gap of 2.0 eV is HSE06's by our DFT code.", "As the Fermi level rises through the gap, the defect's charge goes from 0 to −1. (0/−1) is shallow: no deeper state of its hole was found, and a hydrogen-like model with a calculated band mass of 0.42 free-electron masses binds it by roughly 0.043 eV. No positive state was found to be stable in the gap.", "Counting from the valence-band top, the study from r²SCAN+rVV10's energies, in the same gap, has (0/−1) shallow, about 0.043 eV from the valence-band top by a hydrogen-like model.", "At a charge of −1, it has 3 Al at 2.01 Å and 1 In at 2.28 Å, where As had 3 Al at 2.46 Å and 1 In at 2.63 Å.", "In HSE06 some of the charge is in a band at a charge of 0, so that state is left out.", "These further numbers aren't settled. A state at a charge of 0 isn't counted, since some of the charge is in a band. If it is counted, then by HSE06's own states, at 0 and −1, (0/−1) lies 0.28 eV above the valence-band top. The energy of so spread a hole depends on the cell. At its one k-point, the perfect crystal's highest filled level lies 0.07 eV below the valence-band top, and the hole gains up to 0.11 eV by exchange with itself."]}, "run_times": {"this_property": ["Our DFT code, r²SCAN single point, 2 runs (12 atoms): 22 s (36 k-points) and 24 s (135 k-points) on 4 vCPUs.", "Our DFT code, r²SCAN single point with band energies, 3 runs (12 atoms): from 26 s (4×4×4 k-mesh, bands at 4 k-points) to 30 s (36 k-points, bands at 64 k-points) on 4 vCPUs (Intel Xeon), summing to 83 s.", "Our DFT code, HSE06 single point with band energies (12 atoms, 36 k-points, bands at 2 k-points): 85 s on 16 vCPUs (AMD EPYC).", "Our DFT code, r²SCAN DFPT Γ-point phonons, permittivity and Born charges with their ground state (12 atoms, 60 k-points, 6×6×6 k-mesh for the density and further k-points of its own for the field's response): 10 min on 4 vCPUs (Intel Xeon 6975P-C).", "pydefect, finite-size charge corrections, 10 runs: 2 to 3 s each on 4 vCPUs, summing to 22 s.", "Its runs, timed or not, include those on the perfect crystal, and the semilocal search for the defect's structures."]}}